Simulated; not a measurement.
{"formula": "Rb2Hf3OF12", "space_group": "R-3m", "property": "band gap", "method": {"name": "HSE06, without phonons or spin–orbit coupling, but for the values that name the coupling", "program": "dft"}, "notes": ["HSE06's band edges were sought on its k-mesh, at points where the ground state's bands lie at or near their edges, and where its own levels pointed to a narrower gap. So a place that symmetry doesn't fix is usually taken from those bands, and is only rough.", "The change that spin–orbit coupling makes to the gap is from HSE06 made self-consistent with it.", "Coordinates of k are in the reciprocal axes of the conventional cell."], "structure": {"cell": {"a": 7.692, "c": 29.828}, "sites": [["Rb", "3a", 0, 0, 0], ["Rb", "3b", 0, 0, 0.5], ["Rb", "6c", 0, 0, 0.1376], ["Hf", "18h", 0.151, 0.849, 0.2734], ["O", "6c", 0, 0, 0.2878], ["F", "18f", 0.3515, 0, 0], ["F", "18h", 0.1119, 0.8881, 0.5951], ["F", "18h", 0.1442, 0.8558, 0.2071], ["F", "18h", 0.1635, 0.8365, 0.9261]], "relaxed_in": "r²SCAN", "starting_structure": "a measured one from the Crystallography Open Database"}, "values": {"band_gap_eV": 8.41, "gap_type": "indirect, but nearly direct", "valence_top_at": "zone-boundary point k = (0, 0, 1.5)", "conduction_bottom_at": "near k = (0.33, 0.33, 0)", "least_direct_gap_eV": 8.42, "least_direct_gap_at": "zone-boundary point k = (0, 0, 1.5)", "band_gap_with_spin_orbit_eV": 8.38, "gap_type_with_spin_orbit": "direct, or nearly so", "least_direct_gap_with_spin_orbit_eV": 8.38}, "ground_state": {"method": "r²SCAN", "program": "dft", "energy_above_hull_meV_per_atom": 0, "band_gap_eV": 7.03, "band_gap_with_spin_orbit_eV": 6.99, "magnetic_order": "none"}, "notes_on_the_results": {"on_the_method": {"known_error": "In our tests on 19 crystals other than halides to which it gave over 6 eV, HSE06 missed the measured gap, mostly an edge of absorption, by 0.65 eV on average, and was usually too narrow."}}, "run_times": {"this_property": ["HSE06 single point with band energies, 2 runs (36 atoms, 16 k-points): 70 s (bands at 4 k-points) and 73 s (bands at 3 k-points) on 16 vCPUs (AMD EPYC).", "HSE06+SOC single point with band energies (36 atoms, 16 k-points, bands at 3 k-points): 5.5 min on 32 vCPUs (AMD EPYC).", "Together these used 3.6 vCPU-hours."]}}